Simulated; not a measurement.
{"formula": "La2Pt4AgAl3", "space_group": "P-4m2", "property": "Bader charges", "method": {"name": "r²SCAN, with Bader's analysis of the density", "program": "our DFT code", "known_error": "In our tests on over 100 crystals, our DFT code's and VASP's mean charges of an element differed by 0.01 e in the median, and by about 0.3 e at most, in perchlorates, where our DFT code's match a calculation with all the electrons."}, "notes": ["Sites are numbered by element in the order of the structure's list, and are given only where an element's atoms differ by 0.05 e or more.", "A Bader charge is not an oxidation state: in a salt it's usually smaller, and in an alloy it also counts how the atoms share the space.", "Our own script averages the atoms' charges, and gives any maximum of the density on a bond between two like atoms of a non-metal or metalloid to those atoms.", "Electrons between the atoms, as in an electride, count as an atom's unless the density has a maximum there.", "The values leave out spin–orbit coupling."], "structure": {"cell": {"a": 4.229, "c": 11.072}, "sites": [["La", "2g", 0, 0.5, 0.2522], ["Pt", "1a", 0, 0, 0], ["Pt", "1b", 0.5, 0.5, 0], ["Pt", "2g", 0, 0.5, 0.654], ["Ag", "1c", 0.5, 0.5, 0.5], ["Al", "1d", 0, 0, 0.5], ["Al", "2g", 0, 0.5, 0.8793]], "relaxed_in": "r²SCAN", "starting_structure": "a calculated one from the Alexandria database"}, "values": {"mean_charges_e": {"La": 1.65, "Pt": -2.06, "Ag": -0.26, "Al": 1.73}, "charges_of_unlike_sites_e": {"Pt1": -1.94, "Pt2": -1.95, "Pt3": -2.16, "Al1": 1.35, "Al2": 1.91}, "mean_basin_volumes_Å3": {"La": 21.0, "Pt": 28.2, "Ag": 19.2, "Al": 8.0}}, "ground_state": {"method": "r²SCAN", "program": "our DFT code", "energy_above_hull_meV_per_atom": 60, "magnetic_order": "none"}, "run_times": {"this_property": ["Our DFT code, r²SCAN single point with Bader charges (10 atoms, 432 k-points): 34 s on 4 vCPUs (AMD EPYC)."]}}